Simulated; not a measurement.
{"formula": "TaPt3", "space_group": "P2_1/m", "property": "a structure, formation energy and energy above competing phases from up to four learned potentials", "method": {"name": "a look by learned potentials, starting from the crystal as relaxed in r²SCAN", "program": "UPET 0.3.1; MACE 0.3.16; ASE 3.30", "run_in": "the learned potential PET-MAD", "as_run": ["Learned potentials relaxed the crystal again, with its symmetry kept, so the structure and all values here come from their relaxations and not from DFT's. They give no moments and no gap. This is PET-MAD's structure."], "in_general": "Up to four learned potentials, and not DFT, relax the crystal, its elements and its likeliest competing phases: PET-MAD 1.6 and PET-OMATPES, which learned r²SCAN, and PET-OMat and MACE-MPA-0, which learned PBE. The first that suits it gives the values. None has dispersion or tells magnetic orders apart. For nine in ten dense, nonmagnetic crystals, volume was within 1% of r²SCAN's, and energy above competing phases within 25 meV per atom. ASE relaxes each structure, and our own scripts compare their energies. A gas is taken as a solid, with a fixed correction to r²SCAN's gas in the potentials that learned that functional."}, "notes": ["potential | learned from | space group | volume (Å³ per atom) | formation energy (eV per atom) | height above the lowest mixture (meV per atom) | height above the formula's lowest other listed structure (meV per atom)", "Fixed settings of the potentials' relaxations of a crystal and its competing phases, unless a run says otherwise: BFGS moves the atoms and the cell together, in steps of up to 0.15 Å, until the forces are under 0.003 eV/Å or ten energies in a row lie within 0.04 meV per atom. It stops after 300 steps, or fewer in a cell of over 20 atoms, and has then settled only if its energy moved by under 2 meV per atom in the last fifth of those steps."], "values": {"volume_in_a_learned_potential_at_its_own_relaxed_structure_in_Å³_per_atom": 15.63, "formation_energy_in_a_learned_potential_at_its_own_relaxed_structures_in_eV_per_atom": -0.762, "energy_above_competing_phases_in_a_learned_potential_at_its_own_relaxed_structures_in_meV_per_atom": -72}, "structure": {"cell": {"a": 4.893, "b": 5.564, "c": 9.324, "beta": 100.59}, "sites": [["Ta", "2e", 0.1213, 0.25, 0.3777], ["Ta", "2e", 0.2873, 0.25, 0.8727], ["Pt", "2e", 0.7077, 0.25, 0.1283], ["Pt", "2e", 0.8925, 0.25, 0.6243], ["Pt", "4f", 0.2088, 0.0014, 0.1227], ["Pt", "4f", 0.38, -0.0013, 0.6258]], "relaxed_in": "r²SCAN", "starting_structure": "a measured one from the Crystallography Open Database"}, "notes_on_the_results": {"notes": ["Learned potentials relaxed the crystal again, with its symmetry kept, so the structure and all values here come from their relaxations and not from DFT's. They give no moments and no gap. This is PET-MAD's structure.", "Relaxed TaPt₃: space group P2_1/m, 16 atoms in the primitive cell, 15.63 Å³ per atom, 20.36 g/cm³", "{\"group\": \"P2_1/m\", \"cell\": {\"a\": 4.895, \"b\": 5.576, \"c\": 9.315, \"beta\": 100.42}, \"sites\": [[\"Ta\", \"2e\", 0.1221, 0.25, 0.3766], [\"Ta\", \"2e\", 0.2878, 0.25, 0.8728], [\"Pt\", \"2e\", 0.7081, 0.25, 0.1274], [\"Pt\", \"2e\", 0.8876, 0.25, 0.6234], [\"Pt\", \"4f\", 0.2083, -0.0003, 0.1234], [\"Pt\", \"4f\", 0.3793, -0.0015, 0.6259]]}", "Neighbours: Ta1 has 12 Pt at 2.75 to 2.84 Å [anticuboctahedron]. Ta2 has 12 Pt at 2.75 to 2.84 Å [cuboctahedron]. Pt1 has 8 Pt (2 at 2.78, 4 at 2.81 and 2 at 2.82 Å) and 4 Ta (3 at 2.79 and 1 at 2.84 Å) [cuboctahedron]. Pt2 has 4 Ta (2 at 2.75 and 2 at 2.79 Å) and 8 Pt at 2.78 to 2.86 Å [anticuboctahedron]. Pt3 has 8 Pt at 2.78 to 2.85 Å and 4 Ta at 2.80 to 2.84 Å [cuboctahedron]. Pt4 has 8 Pt at 2.77 to 2.86 Å and 4 Ta (1 at 2.80 and 3 at 2.81 Å) [anticuboctahedron]. The shortest Ta–Ta distance is 3.93 Å.", "PET-MAD | r²SCAN | P2_1/m | 15.63 | −0.762 | −72 | −1", "PET-OMATPES | r²SCAN | P2_1/m | 15.65 | −0.773 | −73 | −2", "PET-OMat | PBE | P2_1/m | 15.88 | −0.730 | −72 | 4", "MACE-MPA-0 | PBE | P2_1/m | 15.85 | −0.721 | −64 | 6", "Each potential's energies are on its own scale. It relaxed the elements too, and the listed phases that were likeliest to compete: 5 compounds of other formulas and 2 other structures of this formula. In PET-MAD the energy above these competing phases is −72 meV per atom, which is the height above the mixture. The crystal lies within 5 meV per atom of the lowest other listed structure in that potential, which counts as a tie.", "In PET-MAD, PET-OMATPES and MACE-MPA-0, the lowest mixture is 50% TaPt₂ (from the Materials Project, space group Cmcm) and 50% TaPt₅ (from Alexandria, space group Cmmm), by atoms. In PET-OMat, it is 50% TaPt₂ (structure by analogy, space group Immm) and 50% TaPt₅ (from Alexandria, space group Cmmm), by atoms. In each potential, the formula's lowest other listed structure is TaPt₃ (from the Materials Project, space group Pmmn).", "Relaxing the crystal took 9 steps in PET-MAD, 8 steps in PET-OMATPES (from PET-MAD's result), 9 steps in PET-OMat and 8 steps in MACE-MPA-0."]}, "run_times": {"this_calculation": ["The learned potentials MACE-MPA-0, PET-MAD, PET-OMat and PET-OMATPES, relaxation in each, 12 runs: from 11 s to 28 s (both of those: 1 atom) on 4 vCPUs, summing to 4.3 min."]}}